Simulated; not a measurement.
{"formula": "C4H14MgN2O10P2", "space_group": "P2_1", "property": "spin–orbit splittings at the band edges", "method": {"name": "r²SCAN with spin–orbit coupling", "program": "dft", "known_error": "In our tests on 11 semiconductors with no atom heavier than tellurium, r²SCAN's split-off energies were typically 5% under the measured ones (in Carrier and Wei, arXiv:cond-mat/0403409), while its gaps are usually too narrow, and its spin splittings have had only one test against measurement (Sakano et al., arXiv:1205.3005)."}, "notes": ["The bands, and so the gap, were made self-consistent with spin–orbit coupling, with no atom moved.", "Coordinates of k are in the reciprocal axes of the conventional cell.", "The remaining notes are on the crystal's structure and ground state.", "The gap in r²SCAN+rVV10 is typically 20 to 30% too narrow, by our tests."], "values": {"r²SCAN_gap_without_the_coupling_eV": 4.39, "r²SCAN_gap_with_the_coupling_eV": 4.39, "valence_top_at": "zone-boundary point k = (0, 0, 0.5)", "conduction_bottom_at": "zone-boundary point k = (0, 0, 0.5)", "valence_spin_splitting_meV": 0, "valence_spin_splitting_coefficient_α_eV_Å": "under 0.05", "conduction_spin_splitting_meV": 0, "conduction_spin_splitting_coefficient_α_eV_Å": "under 0.05"}, "structure": {"cell": {"a": 7.194, "b": 9.052, "c": 8.664, "beta": 94.61}, "sites": [["N", "2a", 0.0123, 0, 0.322], ["N", "2a", 0.4764, 0.8274, 0.2727], ["H", "2a", 0.0597, 0.4339, 0.7606], ["H", "2a", 0.0412, 0.102, 0.2745], ["H", "2a", 0.0731, 0.5132, 0.59], ["H", "2a", 0.1115, 0.151, 0.6082], ["H", "2a", 0.1541, 0.8182, 0.424], ["H", "2a", 0.1898, 0.7946, 0.8781], ["H", "2a", 0.219, 0.8448, 0.1445], ["H", "2a", 0.2638, 0.9906, 0.4647], ["H", "2a", 0.3038, 0.061, 0.8844], ["H", "2a", 0.3335, 0.0142, 0.1869], ["H", "2a", 0.3808, 0.6736, 0.611], ["H", "2a", 0.4495, 0.719, 0.3013], ["H", "2a", 0.438, 0.3808, 0.6435], ["H", "2a", 0.4581, 0.3224, 0.8287], ["Mg", "2a", 0.2461, 0.4215, 0.0491], ["C", "2a", 0.1893, 0.9245, 0.3749], ["C", "2a", 0.2129, 0.3278, 0.3639], ["C", "2a", 0.2994, 0.9071, 0.2345], ["C", "2a", 0.3149, 0.4785, 0.3722], ["P", "2a", 0.1225, 0.118, 0.8589], ["P", "2a", 0.361, 0.7259, 0.8582], ["O", "2a", 0.0035, 0.5368, 0.0415], ["O", "2a", 0.0609, 0.0809, 0.6825], ["O", "2a", 0.1359, 0.2843, 0.8772], ["O", "2a", 0.1635, 0.2795, 0.2308], ["O", "2a", 0.1872, 0.2685, 0.4907], ["O", "2a", 0.3398, 0.5625, 0.8845], ["O", "2a", 0.3541, 0.5306, 0.5053], ["O", "2a", 0.3493, 0.5378, 0.2471], ["O", "2a", 0.3951, 0.7591, 0.6828], ["O", "2a", 0.4893, 0.3051, 0.0424]], "relaxed_in": "r²SCAN+rVV10", "starting_structure": "a measured one from the Crystallography Open Database"}, "ground_state": {"method": "r²SCAN+rVV10", "program": "dft", "energy_above_hull_meV_per_atom": 142, "magnetic_order": "none"}, "notes_on_the_results": {"notes": ["Without the coupling, neither edge is a threefold level that lies clear of the other bands, so no split-off energy is given.", "Spins at the valence edge: the band's two branches lie within 1 meV of each other. Near the zone-boundary point k = (0, 0, 0.5) they have no splitting that is linear in k, or one with a coefficient under 0.05 eV Å.", "Spins at the conduction edge: the band's two branches lie within 1 meV of each other. Near the zone-boundary point k = (0, 0, 0.5) they have no splitting that is linear in k, or one with a coefficient under 0.05 eV Å."]}, "run_times": {"this_property": ["r²SCAN single point, 2 runs (66 atoms): 14 s (24 k-points) and 30 s (72 k-points) on 16 vCPUs (AMD EPYC).", "r²SCAN single point with band energies, 2 runs (66 atoms, 24 k-points): 12 s (bands at 5 k-points) and 40 s (bands at 57 k-points) on 16 vCPUs (AMD EPYC).", "r²SCAN+SOC single point with band energies (66 atoms, 24 k-points, with a search for the band edges over many further k-points): 2.9 min on 16 vCPUs (AMD EPYC).", "Together these used 72 vCPU-minutes."]}}